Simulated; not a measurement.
{"fragment": "AlH2(acac)", "formula": "AlC5H9O2", "abbreviations": {"acac": "acetylacetonate, C5H7O2"}, "face": "Al₃Sc(111)", "about": "Part of a network of reactions for the thermal atomic layer deposition of Al3Sc on itself. The slab was cut from the crystal at rev-vdW-DF2's lattice (a = 4.094 Å), and is 7.3 Å thick, with its lowest 50% of atoms held and Al and Sc outermost. In rev-vdW-DF2 it had the lowest surface energy of 9 endings of 5 low-index faces that aren't polar, each in its smallest cell, at chemical potentials midway between those of the film's equilibria with its two neighbouring solids. In rev-vdW-DF2's tests of this slab with Cl, CO and an adatom, a finer k-mesh than the energies' moved an energy of adsorption by up to 0.03 eV (2.3%), a wider cell (where the site was the same) by 0.04 eV (2.8%), and more held layers by 0.11 eV (7.6%), where the percentages are of those energies' mean size.", "method": "Plane-wave PAW DFT. rev-vdW-DF2 made the structures and vibrations, from starts that learned potentials proposed, and r²SCAN+rVV10, optB88-vdW and RPBE are single points on those structures. optB88-vdW is close kin to rev-vdW-DF2, so their agreement shows little, and RPBE has no dispersion, so it binds large fragments too weakly. A star marks what is adsorbed. Each fragment is alone in its cell on a clean face, where a film that grows is crowded and rough. Energies are electronic, with no zero-point energy unless they say so. The slab is Al48Sc16, with its lowest 32 atoms held, in a cell of 1.16 nm² by 25 Å, with a dipole correction. Its k-mesh is 2×2 shifted for structures and 3×3 shifted for energies, which are extrapolated from a Gaussian smearing of 0.2 eV. Each energy had a search for lower electronic states. rev-vdW-DF2's also tested for a magnet, and the other methods have spin only where it found one. Free molecules and solids were relaxed in rev-vdW-DF2 too, in cells and meshes of their own, and each method has one cutoff for them and the slab. Atoms count as bonded within 1.22 times the sum of their covalent radii plus 0.1 Å, and hollows of different stacking aren't told apart. Wavenumbers are with the slab held still, so by the reduced mass the stretch of a bond to one of its atoms is too low, by up to about half where that atom is much the lighter.", "search": "The learned potential PET-MAD relaxed 112 starts, which were made by docking it at random sites. It then tried 96 changes to the lowest. Another learned potential relaxed 144 more starts. DFT relaxed 5 of the proposed structures.", "known_errors": ["Against 9 binding energies of H, O and small molecules on Ru, Rh and Ir, derived from measurements, the mean absolute error was 0.33 eV (29% of the mean size) in rev-vdW-DF2, 0.49 (43%) in r²SCAN+rVV10, 0.33 (29%) in optB88-vdW and 0.29 (25%) in RPBE. In rev-vdW-DF2, all of them were too strong. RPBE's error is mostly that of NH₃ and two alkanes, which it binds too weakly or not at all. In rev-vdW-DF2, 7 differences between them of over 0.2 eV (0.61 on average) were 25% off, and 100% had the right sign. So rev-vdW-DF2 missed our pass mark (0.2 eV and 25%, with differences under 50% off and 85% right in sign). Trends between faces are barely tested. No measured case had a halogen, a precursor or a large ligand, or was on Mo or a compound.", "In all 26 whole reactions that were checked against tabulated enthalpies (of metal halides, carbonyls and RuO₄), all four methods put the way from the gaseous precursor to the film too far uphill, by a mean 1.6 to 1.9 eV a molecule (47% to 57% of the mean size). Their spread doesn't show this error, and how it's shared among the steps is unknown.", "A random 75 early fragments were searched again, about three times as hard and from another seed. In rev-vdW-DF2 that found a state over 0.1 eV lower (3% of a mean formation energy) in 6 of them, by at most 0.8 eV. The larger ones among them had had about 50 to 65 starts on PET-MAD, where later ones have 112."], "first_starts_that_became_something_else_on_PET-MAD": {"AlH(acac)* + H*": 38, "Al(acac)* + 2 H*": 3, "AlH(Hacac)*": 1, "AlH(CH3CH(O)CHC(CH3)O)*": 1}, "adsorption_energy_eV": {"reaction": "AlH2(acac)(g) → AlH2(acac)*", "rev-vdW-DF2": -1.77, "r²SCAN+rVV10": -1.88, "optB88-vdW": -1.84, "RPBE": 0.1, "range": "1.98 eV, 142% of their mean size (0.11 eV without RPBE)", "signs": "differ, but only by RPBE's"}, "formation_energy_eV": {"reaction": "Al(solid) + 5 CH4(g) + 2 H2O(g) → AlH2(acac)* + 7.5 H2(g)", "rev-vdW-DF2": 2.46, "r²SCAN+rVV10": 3.04, "optB88-vdW": 2.05, "RPBE": 5.29, "range": "3.24 eV, 101% of their mean size (0.99 eV without RPBE)", "signs": "agree"}, "desorption": {"about": "Whole, by detailed balance with an ideal gas, assuming that every collision sticks with no barrier, on 15 sites a nm². It may react sooner. The adsorbate's atoms vibrate harmonically on a rigid slab, with imaginary modes and those under 50 cm⁻¹ raised to that, which understates the entropy of what is loosely bound.", "°C": [200, 300, 400], "rev-vdW-DF2_zero_point_change_on_adsorbing_eV": -0.03, "free_energy_of_adsorption_at_10_Pa_eV": {"rev-vdW-DF2": [-0.29, 0.03, 0.34], "r²SCAN+rVV10": [-0.4, -0.08, 0.23], "optB88-vdW": [-0.36, -0.04, 0.27]}, "log10_rate_constant_per_s": {"rev-vdW-DF2": [0.8, 4.0, 6.3], "r²SCAN+rVV10": [-0.4, 3.1, 5.5], "optB88-vdW": [0.1, 3.4, 5.8], "range": [1.2, 0.9, 0.8]}, "unbound_at_this_structure_or_too_weakly_bound_for_a_rate_in": ["RPBE"]}, "in_rev-vdW-DF2": {"bonded": "Al to 2 Al and 1 Sc; O to 1 Al (×2); C to 1 Al; C to 1 Al and 1 Sc; C to 1 Sc; H to 1 Sc (×2)", "bonds_to_the_slab_Å": {"Al1–Al(s)": [3.11, 3.16], "Al1–Sc(s)": [3.32], "O7–Al(s)": [2.02], "C8–Al(s)": [2.5], "C10–Al(s)": [2.42], "C10–Sc(s)": [2.62], "C11–Sc(s)": [2.68], "H14–Sc(s)": [2.21], "O15–Al(s)": [1.91], "H17–Sc(s)": [2.05]}, "own_bonds_Å": {"C2–C6": 1.49, "Al1–O7": 1.84, "C6–O7": 1.4, "C6–C8": 1.37, "C8–C10": 1.47, "C10–C11": 1.51, "Al1–O15": 1.83, "C10–O15": 1.46, "Al1–H16": 1.58, "Al1–H17": 1.63}, "bader_charge_e": -1.69, "bader_charges_e": {"Al1": 2.35, "C2": 0.01, "C6": 0.4, "O7": -1.44, "C8": -0.15, "C10": -0.03, "C11": -0.03, "O15": -1.44}, "work_function_eV": {"clean": 4.43, "with_it": 3.87}, "d_band_centre_of_the_bonded_atoms_when_clean_eV": 1.95, "largest_move_of_a_slab_atom_Å": 0.2, "wavenumbers_cm-1": "62 82 106 115 183 191 204 218 234 241 272 305 355 366 369 403 460 510 541 553 580 600 688 778 815 855 885 928 989 1001 1012 1040 1149 1184 1279 1357 1363 1364 1380 1436 1503 1565 1783 1906 2693 2780 2933 2947 3021 3040 3070", "poses_and_their_eV_above_it_on_the_structures_mesh": [["Al to 2 Al and 1 Sc; O to 1 Al (×2); C to 1 Al; C to 1 Al and 1 Sc; C to 1 Sc; H to 1 Sc (×2)", 0.0], ["Al to 2 Al and 1 Sc; C to 1 Sc; H to 1 Sc (×2); C to 1 Al and 1 Sc; O to 1 Al (×2); C to 1 Al", 0.0], ["Al to 2 Al and 1 Sc; O to 2 Al and 1 Sc; C to 1 Al and 1 Sc; C to 1 Sc; H to 1 Sc (×2); O to 1 Al", 0.09]], "structure_Å": "Al1 0.00 0.00 2.62; C2 2.65 -2.88 2.97; H3 2.55 -3.95 3.22; H4 3.48 -2.75 2.25; H5 2.97 -2.32 3.86; C6 1.37 -2.32 2.45; O7 1.45 -0.98 2.06; C8 0.19 -3.01 2.38; H9 0.21 -4.04 2.74; C10 -1.10 -2.55 1.84; C11 -2.30 -3.13 2.56; H12 -2.45 -2.60 3.52; H13 -2.17 -4.20 2.76; H14 -3.28 -2.98 2.04; O15 -1.22 -1.10 1.80; H16 -0.12 0.06 4.20; H17 0.05 1.42 1.83; Sc(s) 0.14 1.75 -0.19; Al(s) -1.46 -0.65 -0.04; Al(s) 1.72 -0.72 0.07; Al(s) 0.10 -3.41 -0.08; Sc(s) -2.71 -3.31 -0.08"}, "run_times": ["a search for a fragment's poses with the learned potential PET-MAD (81 atoms): 1,120 s on 16 vCPUs (Intel Xeon).", "relaxations with a learned potential, and not DFT (81 atoms): 24 s on one shared H100.", "rev-vdW-DF2 relaxation of a slab, 6 runs (64 to 81 atoms): 17 to 254 s each on 16 vCPUs (AMD EPYC, Intel Xeon).", "rev-vdW-DF2 single point on a slab, with a search for lower electronic states, 4 runs (64 to 81 atoms): 14 to 1,125 s each on 16 vCPUs (AMD EPYC, Intel Xeon).", "r²SCAN+rVV10 single point on a slab, with a search for lower electronic states, 2 runs (64 to 81 atoms): 59 to 111 s each on 16 vCPUs (AMD EPYC, Intel Xeon).", "optB88-vdW single point on a slab, with a search for lower electronic states, 2 runs (64 to 81 atoms): 23 to 41 s each on 16 vCPUs (AMD EPYC, Intel Xeon).", "RPBE single point on a slab, with a search for lower electronic states, 2 runs (64 to 81 atoms): 12 to 58 s each on 16 vCPUs (AMD EPYC, Intel Xeon).", "rev-vdW-DF2 force constants of an adsorbate by finite differences in the DFT code, 3 runs (81 atoms): 330 to 431 s each on 16 vCPUs (AMD EPYC)."]}